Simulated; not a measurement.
{"formula": "C3N", "space_group": "Cmmm", "property": "orbital make-up of the electronic states", "method": {"name": "r²SCAN+rVV10, with Löwdin's projections of the states", "program": "our DFT code", "known_error": "In our tests on 61 crystals, our DFT code and VASP agreed within 0.05 eV on a centre and 1 point on a share nine times in ten, but another choice of orbitals often changes a share by 10 to 60% of itself, and typically moves a centre by 0.1 eV, or by 0.3 for an early metal's d and 0.7 for a metal's p."}, "notes": ["Our DFT code projects the states on free atoms' orbitals, made orthogonal by Löwdin's method, and our own script averages over energy, so counts and shares are approximate.", "A shell's centre is the mean energy of the middle 80% of its filled states, over all its element's atoms, and its marks are the means around their 10% and 90% points. Its count includes its share of the bonds, so a formally empty shell has one too.", "What a shell has below the lowest energy that is counted, as in the 2s bands of N, O and F, is left out, so its count can be short.", "Energies are from the Fermi level, and states are counted down to −12 eV. A shell may have gaps between its marks, so its centre is a mean and needn't be a level. Weight in a distant band can pull a mark far out, and the centre too.", "Densities of states are of both spins, and are converged to about 5%, except beside narrow peaks and in dips. Those at the Fermi level are averaged over about 0.1 eV, so beside a steep edge they take in its tail.", "The rest of the states lies in shells that aren't named, such as most elements' outer s, or in no orbital, as between the atoms."], "caution": "The crystal's structure or ground state is in some doubt; see the notes after the results.", "structure": {"cell": {"a": 4.252, "b": 7.363, "c": 6.331}, "sites": [["C", "4g", 0.1667, 0, 0], ["C", "8p", 0.1667, 0.3334, 0], ["N", "4j", 0, 0.4256, 0.5]], "relaxed_in": "r²SCAN+rVV10", "starting_structure": "a calculated one from the Open Quantum Materials Database"}, "values": {"filled_shells": {"C 2p": {"electrons_per_atom": 2.5, "centre_eV": -6.21, "lower_mark_eV": -9.9, "upper_mark_eV": -2.7}, "N 2p": {"electrons_per_atom": 3.0, "centre_eV": -7.46, "lower_mark_eV": -9.3, "upper_mark_eV": -6.1}}, "states_at_the_fermi_level_per_eV_per_atom": 0.003, "mean_states_per_eV_per_atom_in_ranges_from_the_fermi_level": {"−1.5 to 0 eV": 0.028, "−0.3 to 0 eV": 0.004, "0 to 0.3 eV": 0.005, "0 to 1.5 eV": 0.036}, "shares_at_the_fermi_level_percent": {"C 2p": 98, "N 2p": 1, "the rest": 1}, "states_at_the_fermi_level_per_eV_per_atom_of_its_element": {"C 2p": 0.005, "N 2p": 0.0}}, "ground_state": {"method": "r²SCAN+rVV10", "program": "our DFT code", "energy_above_hull_meV_per_atom": 18, "magnetic_order": "none"}, "notes_on_the_results": {"notes": ["Within 1.5 eV of the Fermi level the density of states, per eV and atom and averaged over about 0.1 eV, is highest (0.11) at the upper end of that range. Within 1.5 eV of the Fermi level it is lowest (0.002) at −0.05 eV.", "The remaining notes are on the crystal's structure and ground state.", "The ground state's bands, in r²SCAN+rVV10, touch or overlap only slightly, and that functional can close a real gap."]}, "run_times": {"this_property": ["Our DFT code, r²SCAN+rVV10 single point with density of states (8 atoms, 600 k-points, 3,564-point k-mesh for the density of states): 9 s on 16 vCPUs (AMD EPYC)."]}}